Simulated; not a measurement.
{"series": "Single H atoms in oxygen vacancies in amorphous In–Ga–Zn oxides in which Zn is 1/6 of the cations", "what_changes": "how much of the rest is Ga, in place of In, and the rate of cooling where the members' names differ in it", "about": "These values are gathered from the members' own records, and the series may have further members that aren't given here. A pair of members is compared in the methods that have both. The methods disagree on it if two put it in opposite orders, each by more than any stated margin, and it's otherwise too close to tell if one is within that margin. Signs are counted likewise. A percentage is null where the mean size is within the margin. Agreement between methods doesn't show that they're right.", "quantities": [{"quantity": "the share of sites that aren't at charge +1 with the Fermi level at the conduction edge, before any hop, in %", "methods_and_checks": ["Plane-wave PAW DFT, in periodic amorphous cells of about 72 metal atoms that a learned potential quenched and r²SCAN relaxed. r²SCAN found the structures, and the hybrids are single points there. DD-PBE0 has 1/ε∞ of exact exchange, and HISS is a double range-separated hybrid. \"HSE06, relaxed\" is no single point, but has each structure converged again in HSE06. At each charge DFT relaxed starting structures about the site, and for a full shell that stayed there a learned potential proposed more. The lowest form at the site was taken, which needn't be the lowest in the cell. Where hops were searched, it then settled, step by step, into any lower minimum that it reaches with its electrons kept, either over less than 0.2 eV or, if that minimum is no hop away, by a way no higher than its lowest hop. Values are for the settled form unless they say otherwise. Only forms with the H on metal were searched, and a hydroxyl beside trapped electrons may lie lower. Further electrons count as the defect's if a metal within 4.2 Å of the H has a good share of them, so their trap may be a new bond beside it. Some starts at −1 moved metals or an O by 1 to 3 Å to make room for one, and how fast such a form arises is unknown. The learned potential followed up only the first round of those starts, and only where that gave a new or lower form. A formation energy has the Fermi level at the conduction edge, counts O from ½O₂ and H from ½H₂ at rest, and has Kumagai and Oba's correction for a charge's images. A level (q/q′) is the Fermi level at which those charges tie. Levels are counted from the same method's conduction edge in the perfect cell, with its atoms at rest, so a negative one is in the gap and a positive one in the band. A site that traps nothing in r²SCAN counts as a donor in the hybrids too, in which no search was made. From each method's conduction edge, 29 levels lay on average 0.57 eV higher in r²SCAN than in the RPA with G₀W₀'s edge, and 0.40 higher in HSE06 (19 and 14% of G₀W₀'s gap). DD-PBE0's and HISS's differed from the RPA's by 2 and 5% of it (root mean squares), though their gaps are 17% wider. In a larger sample r²SCAN's offset from the RPA was about 60% greater in Ga₂O₃ than in In-rich films, and HSE06's 35% (from seven and eight levels), so both probably understate a fall in levels with Ga. Shallow forms may ionise in a larger cell, and are commonest in films with little Ga. We found no measured thermodynamic level or formation energy of this defect in an amorphous film, so those and their trends with composition are unchecked. In crystalline ZnO, r²SCAN makes H on an O site a shallow donor, as is observed. Five of hydrogen's harmonic wavenumbers in crystalline ZnO and In₂O₃ were 5.3% from measured ones in r²SCAN (root mean square, with the stretches' anharmonicity taken out), which just misses our bar of 5%. This defect's two were 8% low and 5% high. HSE06's gap of amorphous InGaZnO₄ is 21% under measured ones, and DD-PBE0's and HISS's are 8 to 9% over."], "members": [{"member": "In:Ga:Zn = 5:0:1, cooled at 30 K/ps", "note": "Of 21 sites.", "r²SCAN": 0.0, "HSE06": 0.0, "DD-PBE0": 0.0, "HISS": 0.0}, {"member": "In:Ga:Zn = 4:1:1, cooled at 10 K/ps", "note": "Of 21 sites.", "r²SCAN": 0.0, "HSE06": 0.0, "DD-PBE0": 0.0, "HISS": 0.0}, {"member": "In:Ga:Zn = 3:2:1, cooled at 10 K/ps", "note": "Of 24 sites.", "r²SCAN": 0.0, "HSE06": 0.0, "DD-PBE0": 4.0, "HISS": 4.0}, {"member": "In:Ga:Zn = 2:3:1, cooled at 10 K/ps", "note": "Of 24 sites.", "r²SCAN": 0.0, "HSE06": 0.0, "HISS": 17.0}, {"member": "In:Ga:Zn = 1:4:1, cooled at 10 K/ps", "note": "Of 24 sites.", "r²SCAN": 0.0, "HSE06": 0.0, "DD-PBE0": 58.0, "HISS": 33.0}, {"member": "In:Ga:Zn = 0:5:1, cooled at 10 K/ps", "note": "Of 24 sites.", "r²SCAN": 21.0, "HSE06": 46.0, "DD-PBE0": 96.0, "HISS": 83.0}]}, {"quantity": "the mean over sites of the level (+1/−1) from the conduction edge, in eV", "methods_and_checks": ["Plane-wave PAW DFT, in periodic amorphous cells of about 72 metal atoms that a learned potential quenched and r²SCAN relaxed. r²SCAN found the structures, and the hybrids are single points there. DD-PBE0 has 1/ε∞ of exact exchange, and HISS is a double range-separated hybrid. \"HSE06, relaxed\" is no single point, but has each structure converged again in HSE06. At each charge DFT relaxed starting structures about the site, and for a full shell that stayed there a learned potential proposed more. The lowest form at the site was taken, which needn't be the lowest in the cell. Where hops were searched, it then settled, step by step, into any lower minimum that it reaches with its electrons kept, either over less than 0.2 eV or, if that minimum is no hop away, by a way no higher than its lowest hop. Values are for the settled form unless they say otherwise. Only forms with the H on metal were searched, and a hydroxyl beside trapped electrons may lie lower. Further electrons count as the defect's if a metal within 4.2 Å of the H has a good share of them, so their trap may be a new bond beside it. Some starts at −1 moved metals or an O by 1 to 3 Å to make room for one, and how fast such a form arises is unknown. The learned potential followed up only the first round of those starts, and only where that gave a new or lower form. A formation energy has the Fermi level at the conduction edge, counts O from ½O₂ and H from ½H₂ at rest, and has Kumagai and Oba's correction for a charge's images. A level (q/q′) is the Fermi level at which those charges tie. Levels are counted from the same method's conduction edge in the perfect cell, with its atoms at rest, so a negative one is in the gap and a positive one in the band. A site that has no such form, as one that traps nothing, has no value. Two sites of a cell that give the same values, as where they lead to one form, count once. The methods share their sites, so they can agree on a difference that is only the sites' scatter, and the margin is only about one standard error of a difference. From each method's conduction edge, 29 levels lay on average 0.57 eV higher in r²SCAN than in the RPA with G₀W₀'s edge, and 0.40 higher in HSE06 (19 and 14% of G₀W₀'s gap). DD-PBE0's and HISS's differed from the RPA's by 2 and 5% of it (root mean squares), though their gaps are 17% wider. In a larger sample r²SCAN's offset from the RPA was about 60% greater in Ga₂O₃ than in In-rich films, and HSE06's 35% (from seven and eight levels), so both probably understate a fall in levels with Ga. Shallow forms may ionise in a larger cell, and are commonest in films with little Ga. We found no measured thermodynamic level or formation energy of this defect in an amorphous film, so those and their trends with composition are unchecked. In crystalline ZnO, r²SCAN makes H on an O site a shallow donor, as is observed. Five of hydrogen's harmonic wavenumbers in crystalline ZnO and In₂O₃ were 5.3% from measured ones in r²SCAN (root mean square, with the stretches' anharmonicity taken out), which just misses our bar of 5%. This defect's two were 8% low and 5% high. HSE06's gap of amorphous InGaZnO₄ is 21% under measured ones, and DD-PBE0's and HISS's are 8 to 9% over."], "members": [{"member": "In:Ga:Zn = 5:0:1, cooled at 30 K/ps", "note": "Over 19 of 21 sites, with a standard error of about 0.05. It leaves out the 1 at which r²SCAN traps nothing, which probably lowers it. At 1 of the film's sites the form at charge −1 lies over 1 eV above another trap that its search found, and such sites raise the mean. At 17 of those 19 sites it rests on a form that is shallow in r²SCAN, with a filled level over the conduction edge or within 0.3 eV of it, and half or more of such forms ionised in a larger cell.", "r²SCAN": 1.23, "HSE06": 1.06, "DD-PBE0": 0.78, "HISS": 0.75, "HSE06, relaxed": 1.01}, {"member": "In:Ga:Zn = 4:1:1, cooled at 10 K/ps", "note": "Over 18 of 21 sites, with a standard error of about 0.06. At 2 of the film's sites the form at charge −1 lies over 1 eV above another trap that its search found, and such sites raise the mean. At 13 of those 18 sites it rests on a form that is shallow in r²SCAN, with a filled level over the conduction edge or within 0.3 eV of it, and half or more of such forms ionised in a larger cell.", "r²SCAN": 1.09, "HSE06": 0.92, "DD-PBE0": 0.6, "HISS": 0.63, "HSE06, relaxed": 0.87}, {"member": "In:Ga:Zn = 3:2:1, cooled at 10 K/ps", "note": "Over 24 of 24 sites, with a standard error of about 0.04. At 2 of the film's sites the form at charge −1 lies over 1 eV above another trap that its search found, and such sites raise the mean. At 12 of those 24 sites it rests on a form that is shallow in r²SCAN, with a filled level over the conduction edge or within 0.3 eV of it, and half or more of such forms ionised in a larger cell.", "r²SCAN": 0.91, "HSE06": 0.71, "DD-PBE0": 0.35, "HISS": 0.41, "HSE06, relaxed": 0.67}, {"member": "In:Ga:Zn = 2:3:1, cooled at 10 K/ps", "note": "Over 23 of 24 sites, with a standard error of about 0.05. At 1 of the film's sites the form at charge −1 lies over 1 eV above another trap that its search found, and such sites raise the mean. At 7 of those 23 sites it rests on a form that is shallow in r²SCAN, with a filled level over the conduction edge or within 0.3 eV of it, and half or more of such forms ionised in a larger cell.", "r²SCAN": 0.72, "HSE06": 0.54, "DD-PBE0": 0.13, "HISS": 0.26, "HSE06, relaxed": 0.5}, {"member": "In:Ga:Zn = 1:4:1, cooled at 10 K/ps", "note": "Over 24 of 24 sites, with a standard error of about 0.04. At 5 of those 24 sites it rests on a form that is shallow in r²SCAN, with a filled level over the conduction edge or within 0.3 eV of it, and half or more of such forms ionised in a larger cell.", "r²SCAN": 0.64, "HSE06": 0.41, "DD-PBE0": -0.04, "HISS": 0.11, "HSE06, relaxed": 0.38}, {"member": "In:Ga:Zn = 0:5:1, cooled at 10 K/ps", "note": "Over 24 of 24 sites, with a standard error of about 0.05. At 1 of the film's sites the form at charge −1 lies over 1 eV above another trap that its search found, and such sites raise the mean.", "r²SCAN": 0.28, "HSE06": 0.04, "DD-PBE0": -0.48, "HISS": -0.27, "HSE06, relaxed": 0.01}], "agreement": {"margin": 0.09, "all methods": {"on_each_member's_sign": {"agree": 4, "disagree": 1, "too_close_to_tell": 1}, "on_each_pair's_order": {"agree": 14, "disagree": 0, "too_close_to_tell": 1}}, "HSE06 against r²SCAN": {"on_each_member's_sign": {"agree": 5, "disagree": 0, "too_close_to_tell": 1}, "on_each_pair's_order": {"agree": 14, "disagree": 0, "too_close_to_tell": 1}, "mean_difference": -0.198, "mean_absolute_difference_as_percent_of_the_mean_size": 24.4, "mean_absolute_difference_in_changes_between_members_as_percent_of_their_mean_size": 8.7}, "DD-PBE0 against r²SCAN": {"on_each_member's_sign": {"agree": 4, "disagree": 1, "too_close_to_tell": 1}, "on_each_pair's_order": {"agree": 14, "disagree": 0, "too_close_to_tell": 1}, "mean_difference": -0.588, "mean_absolute_difference_as_percent_of_the_mean_size": 72.5, "mean_absolute_difference_in_changes_between_members_as_percent_of_their_mean_size": 34.2}, "HISS against r²SCAN": {"on_each_member's_sign": {"agree": 5, "disagree": 1}, "on_each_pair's_order": {"agree": 14, "disagree": 0, "too_close_to_tell": 1}, "mean_difference": -0.497, "mean_absolute_difference_as_percent_of_the_mean_size": 61.2, "mean_absolute_difference_in_changes_between_members_as_percent_of_their_mean_size": 10.8}, "HSE06, relaxed against r²SCAN": {"on_each_member's_sign": {"agree": 5, "disagree": 0, "too_close_to_tell": 1}, "on_each_pair's_order": {"agree": 14, "disagree": 0, "too_close_to_tell": 1}, "mean_difference": -0.238, "mean_absolute_difference_as_percent_of_the_mean_size": 29.4, "mean_absolute_difference_in_changes_between_members_as_percent_of_their_mean_size": 6.2}}}, {"quantity": "the mean over sites of the level (+1/−1) from the conduction edge once each charge has made the most downhill of its lowest few hops, if any, in eV", "methods_and_checks": ["Plane-wave PAW DFT, in periodic amorphous cells of about 72 metal atoms that a learned potential quenched and r²SCAN relaxed. r²SCAN found the structures, and the hybrids are single points there. DD-PBE0 has 1/ε∞ of exact exchange, and HISS is a double range-separated hybrid. \"HSE06, relaxed\" is no single point, but has each structure converged again in HSE06. At each charge DFT relaxed starting structures about the site, and for a full shell that stayed there a learned potential proposed more. The lowest form at the site was taken, which needn't be the lowest in the cell. Where hops were searched, it then settled, step by step, into any lower minimum that it reaches with its electrons kept, either over less than 0.2 eV or, if that minimum is no hop away, by a way no higher than its lowest hop. Values are for the settled form unless they say otherwise. Only forms with the H on metal were searched, and a hydroxyl beside trapped electrons may lie lower. Further electrons count as the defect's if a metal within 4.2 Å of the H has a good share of them, so their trap may be a new bond beside it. Some starts at −1 moved metals or an O by 1 to 3 Å to make room for one, and how fast such a form arises is unknown. The learned potential followed up only the first round of those starts, and only where that gave a new or lower form. A formation energy has the Fermi level at the conduction edge, counts O from ½O₂ and H from ½H₂ at rest, and has Kumagai and Oba's correction for a charge's images. A level (q/q′) is the Fermi level at which those charges tie. Levels are counted from the same method's conduction edge in the perfect cell, with its atoms at rest, so a negative one is in the gap and a positive one in the band. A site that has no such form, as one that traps nothing, has no value. Two sites of a cell that give the same values, as where they lead to one form, count once. The methods share their sites, so they can agree on a difference that is only the sites' scatter, and the margin is only about one standard error of a difference. From each method's conduction edge, 29 levels lay on average 0.57 eV higher in r²SCAN than in the RPA with G₀W₀'s edge, and 0.40 higher in HSE06 (19 and 14% of G₀W₀'s gap). DD-PBE0's and HISS's differed from the RPA's by 2 and 5% of it (root mean squares), though their gaps are 17% wider. In a larger sample r²SCAN's offset from the RPA was about 60% greater in Ga₂O₃ than in In-rich films, and HSE06's 35% (from seven and eight levels), so both probably understate a fall in levels with Ga. Shallow forms may ionise in a larger cell, and are commonest in films with little Ga. We found no measured thermodynamic level or formation energy of this defect in an amorphous film, so those and their trends with composition are unchecked. In crystalline ZnO, r²SCAN makes H on an O site a shallow donor, as is observed. Five of hydrogen's harmonic wavenumbers in crystalline ZnO and In₂O₃ were 5.3% from measured ones in r²SCAN (root mean square, with the stretches' anharmonicity taken out), which just misses our bar of 5%. This defect's two were 8% low and 5% high. HSE06's gap of amorphous InGaZnO₄ is 21% under measured ones, and DD-PBE0's and HISS's are 8 to 9% over."], "members": [{"member": "In:Ga:Zn = 5:0:1, cooled at 30 K/ps", "note": "Over 18 of 21 sites, with a standard error of about 0.06. It leaves out the 1 at which r²SCAN traps nothing, which probably lowers it. At 1 of the film's sites the form at charge −1 lies over 1 eV above another trap that its search found, and such sites raise the mean. At 17 of those 18 sites it rests on a form that is shallow in r²SCAN, with a filled level over the conduction edge or within 0.3 eV of it, and half or more of such forms ionised in a larger cell.", "r²SCAN": 1.4, "HSE06": 1.25, "DD-PBE0": 0.97, "HISS": 0.88, "HSE06, relaxed": 1.2}, {"member": "In:Ga:Zn = 4:1:1, cooled at 10 K/ps", "note": "Over 18 of 21 sites, with a standard error of about 0.06. At 2 of the film's sites the form at charge −1 lies over 1 eV above another trap that its search found, and such sites raise the mean. At 13 of those 18 sites it rests on a form that is shallow in r²SCAN, with a filled level over the conduction edge or within 0.3 eV of it, and half or more of such forms ionised in a larger cell.", "r²SCAN": 1.13, "HSE06": 0.98, "DD-PBE0": 0.65, "HISS": 0.65, "HSE06, relaxed": 0.93}, {"member": "In:Ga:Zn = 3:2:1, cooled at 10 K/ps", "note": "Over 24 of 24 sites, with a standard error of about 0.04. At 2 of the film's sites the form at charge −1 lies over 1 eV above another trap that its search found, and such sites raise the mean. At 12 of those 24 sites it rests on a form that is shallow in r²SCAN, with a filled level over the conduction edge or within 0.3 eV of it, and half or more of such forms ionised in a larger cell.", "r²SCAN": 0.97, "HSE06": 0.79, "DD-PBE0": 0.43, "HISS": 0.46, "HSE06, relaxed": 0.75}, {"member": "In:Ga:Zn = 2:3:1, cooled at 10 K/ps", "note": "Over 23 of 24 sites, with a standard error of about 0.05. At 1 of the film's sites the form at charge −1 lies over 1 eV above another trap that its search found, and such sites raise the mean. At 7 of those 23 sites it rests on a form that is shallow in r²SCAN, with a filled level over the conduction edge or within 0.3 eV of it, and half or more of such forms ionised in a larger cell.", "r²SCAN": 0.79, "HSE06": 0.61, "DD-PBE0": 0.2, "HISS": 0.31, "HSE06, relaxed": 0.57}, {"member": "In:Ga:Zn = 1:4:1, cooled at 10 K/ps", "note": "Over 23 of 24 sites, with a standard error of about 0.04. At 5 of those 23 sites it rests on a form that is shallow in r²SCAN, with a filled level over the conduction edge or within 0.3 eV of it, and half or more of such forms ionised in a larger cell.", "r²SCAN": 0.7, "HSE06": 0.49, "DD-PBE0": 0.03, "HISS": 0.18, "HSE06, relaxed": 0.45}, {"member": "In:Ga:Zn = 0:5:1, cooled at 10 K/ps", "note": "Over 24 of 24 sites, with a standard error of about 0.05. At 1 of the film's sites the form at charge −1 lies over 1 eV above another trap that its search found, and such sites raise the mean.", "r²SCAN": 0.36, "HSE06": 0.13, "DD-PBE0": -0.39, "HISS": -0.2, "HSE06, relaxed": 0.11}], "agreement": {"margin": 0.09, "all methods": {"on_each_member's_sign": {"agree": 4, "disagree": 1, "too_close_to_tell": 1}, "on_each_pair's_order": {"agree": 14, "disagree": 0, "too_close_to_tell": 1}}, "HSE06 against r²SCAN": {"on_each_member's_sign": {"agree": 6, "disagree": 0}, "on_each_pair's_order": {"agree": 14, "disagree": 0, "too_close_to_tell": 1}, "mean_difference": -0.183, "mean_absolute_difference_as_percent_of_the_mean_size": 20.6, "mean_absolute_difference_in_changes_between_members_as_percent_of_their_mean_size": 8.7}, "DD-PBE0 against r²SCAN": {"on_each_member's_sign": {"agree": 4, "disagree": 1, "too_close_to_tell": 1}, "on_each_pair's_order": {"agree": 14, "disagree": 0, "too_close_to_tell": 1}, "mean_difference": -0.577, "mean_absolute_difference_as_percent_of_the_mean_size": 64.7, "mean_absolute_difference_in_changes_between_members_as_percent_of_their_mean_size": 33.3}, "HISS against r²SCAN": {"on_each_member's_sign": {"agree": 5, "disagree": 1}, "on_each_pair's_order": {"agree": 14, "disagree": 0, "too_close_to_tell": 1}, "mean_difference": -0.512, "mean_absolute_difference_as_percent_of_the_mean_size": 57.4, "mean_absolute_difference_in_changes_between_members_as_percent_of_their_mean_size": 7.9}, "HSE06, relaxed against r²SCAN": {"on_each_member's_sign": {"agree": 6, "disagree": 0}, "on_each_pair's_order": {"agree": 14, "disagree": 0, "too_close_to_tell": 1}, "mean_difference": -0.223, "mean_absolute_difference_as_percent_of_the_mean_size": 25.0, "mean_absolute_difference_in_changes_between_members_as_percent_of_their_mean_size": 6.0}}}, {"quantity": "the mean over sites of the formation energy at charge +1, in eV", "methods_and_checks": ["Plane-wave PAW DFT, in periodic amorphous cells of about 72 metal atoms that a learned potential quenched and r²SCAN relaxed. r²SCAN found the structures, and the hybrids are single points there. DD-PBE0 has 1/ε∞ of exact exchange, and HISS is a double range-separated hybrid. \"HSE06, relaxed\" is no single point, but has each structure converged again in HSE06. At each charge DFT relaxed starting structures about the site, and for a full shell that stayed there a learned potential proposed more. The lowest form at the site was taken, which needn't be the lowest in the cell. Where hops were searched, it then settled, step by step, into any lower minimum that it reaches with its electrons kept, either over less than 0.2 eV or, if that minimum is no hop away, by a way no higher than its lowest hop. Values are for the settled form unless they say otherwise. Only forms with the H on metal were searched, and a hydroxyl beside trapped electrons may lie lower. Further electrons count as the defect's if a metal within 4.2 Å of the H has a good share of them, so their trap may be a new bond beside it. Some starts at −1 moved metals or an O by 1 to 3 Å to make room for one, and how fast such a form arises is unknown. The learned potential followed up only the first round of those starts, and only where that gave a new or lower form. A formation energy has the Fermi level at the conduction edge, counts O from ½O₂ and H from ½H₂ at rest, and has Kumagai and Oba's correction for a charge's images. A level (q/q′) is the Fermi level at which those charges tie. Levels are counted from the same method's conduction edge in the perfect cell, with its atoms at rest, so a negative one is in the gap and a positive one in the band. A site that has no such form, as one that traps nothing, has no value. Two sites of a cell that give the same values, as where they lead to one form, count once. The methods share their sites, so they can agree on a difference that is only the sites' scatter, and the margin is only about one standard error of a difference. From each method's conduction edge, 29 levels lay on average 0.57 eV higher in r²SCAN than in the RPA with G₀W₀'s edge, and 0.40 higher in HSE06 (19 and 14% of G₀W₀'s gap). DD-PBE0's and HISS's differed from the RPA's by 2 and 5% of it (root mean squares), though their gaps are 17% wider. In a larger sample r²SCAN's offset from the RPA was about 60% greater in Ga₂O₃ than in In-rich films, and HSE06's 35% (from seven and eight levels), so both probably understate a fall in levels with Ga. Shallow forms may ionise in a larger cell, and are commonest in films with little Ga. We found no measured thermodynamic level or formation energy of this defect in an amorphous film, so those and their trends with composition are unchecked. In crystalline ZnO, r²SCAN makes H on an O site a shallow donor, as is observed. Five of hydrogen's harmonic wavenumbers in crystalline ZnO and In₂O₃ were 5.3% from measured ones in r²SCAN (root mean square, with the stretches' anharmonicity taken out), which just misses our bar of 5%. This defect's two were 8% low and 5% high. HSE06's gap of amorphous InGaZnO₄ is 21% under measured ones, and DD-PBE0's and HISS's are 8 to 9% over."], "members": [{"member": "In:Ga:Zn = 5:0:1, cooled at 30 K/ps", "note": "Over 21 of 21 sites, with a standard error of about 0.07.", "r²SCAN": 2.45, "HSE06": 2.41, "DD-PBE0": 2.7, "HISS": 3.03, "HSE06, relaxed": 2.46}, {"member": "In:Ga:Zn = 4:1:1, cooled at 10 K/ps", "note": "Over 21 of 21 sites, with a standard error of about 0.08.", "r²SCAN": 2.91, "HSE06": 2.91, "DD-PBE0": 3.25, "HISS": 3.54, "HSE06, relaxed": 2.95}, {"member": "In:Ga:Zn = 3:2:1, cooled at 10 K/ps", "note": "Over 24 of 24 sites, with a standard error of about 0.05.", "r²SCAN": 2.99, "HSE06": 3.01, "DD-PBE0": 3.4, "HISS": 3.65, "HSE06, relaxed": 3.06}, {"member": "In:Ga:Zn = 2:3:1, cooled at 10 K/ps", "note": "Over 24 of 24 sites, with a standard error of about 0.09.", "r²SCAN": 3.24, "HSE06": 3.28, "DD-PBE0": 3.73, "HISS": 3.89, "HSE06, relaxed": 3.32}, {"member": "In:Ga:Zn = 1:4:1, cooled at 10 K/ps", "note": "Over 24 of 24 sites, with a standard error of about 0.07.", "r²SCAN": 3.51, "HSE06": 3.61, "DD-PBE0": 4.12, "HISS": 4.23, "HSE06, relaxed": 3.63}, {"member": "In:Ga:Zn = 0:5:1, cooled at 10 K/ps", "note": "Over 24 of 24 sites, with a standard error of about 0.08.", "r²SCAN": 4.0, "HSE06": 4.13, "DD-PBE0": 4.72, "HISS": 4.74, "HSE06, relaxed": 4.15}], "agreement": {"margin": 0.13, "all methods": {"on_each_member's_sign": {"agree": 6, "disagree": 0}, "on_each_pair's_order": {"agree": 14, "disagree": 0, "too_close_to_tell": 1}}, "HSE06 against r²SCAN": {"on_each_member's_sign": {"agree": 6, "disagree": 0}, "on_each_pair's_order": {"agree": 14, "disagree": 0, "too_close_to_tell": 1}, "mean_difference": 0.0417, "mean_absolute_difference_as_percent_of_the_mean_size": 1.7, "mean_absolute_difference_in_changes_between_members_as_percent_of_their_mean_size": 11.9}, "DD-PBE0 against r²SCAN": {"on_each_member's_sign": {"agree": 6, "disagree": 0}, "on_each_pair's_order": {"agree": 14, "disagree": 0, "too_close_to_tell": 1}, "mean_difference": 0.47, "mean_absolute_difference_as_percent_of_the_mean_size": 14.8, "mean_absolute_difference_in_changes_between_members_as_percent_of_their_mean_size": 33.1}, "HISS against r²SCAN": {"on_each_member's_sign": {"agree": 6, "disagree": 0}, "on_each_pair's_order": {"agree": 14, "disagree": 0, "too_close_to_tell": 1}, "mean_difference": 0.663, "mean_absolute_difference_as_percent_of_the_mean_size": 20.8, "mean_absolute_difference_in_changes_between_members_as_percent_of_their_mean_size": 11.0}, "HSE06, relaxed against r²SCAN": {"on_each_member's_sign": {"agree": 6, "disagree": 0}, "on_each_pair's_order": {"agree": 14, "disagree": 0, "too_close_to_tell": 1}, "mean_difference": 0.0783, "mean_absolute_difference_as_percent_of_the_mean_size": 2.5, "mean_absolute_difference_in_changes_between_members_as_percent_of_their_mean_size": 9.7}}}, {"quantity": "the mean over sites of the formation energy at charge −1, in eV", "methods_and_checks": ["Plane-wave PAW DFT, in periodic amorphous cells of about 72 metal atoms that a learned potential quenched and r²SCAN relaxed. r²SCAN found the structures, and the hybrids are single points there. DD-PBE0 has 1/ε∞ of exact exchange, and HISS is a double range-separated hybrid. \"HSE06, relaxed\" is no single point, but has each structure converged again in HSE06. At each charge DFT relaxed starting structures about the site, and for a full shell that stayed there a learned potential proposed more. The lowest form at the site was taken, which needn't be the lowest in the cell. Where hops were searched, it then settled, step by step, into any lower minimum that it reaches with its electrons kept, either over less than 0.2 eV or, if that minimum is no hop away, by a way no higher than its lowest hop. Values are for the settled form unless they say otherwise. Only forms with the H on metal were searched, and a hydroxyl beside trapped electrons may lie lower. Further electrons count as the defect's if a metal within 4.2 Å of the H has a good share of them, so their trap may be a new bond beside it. Some starts at −1 moved metals or an O by 1 to 3 Å to make room for one, and how fast such a form arises is unknown. The learned potential followed up only the first round of those starts, and only where that gave a new or lower form. A formation energy has the Fermi level at the conduction edge, counts O from ½O₂ and H from ½H₂ at rest, and has Kumagai and Oba's correction for a charge's images. A level (q/q′) is the Fermi level at which those charges tie. Levels are counted from the same method's conduction edge in the perfect cell, with its atoms at rest, so a negative one is in the gap and a positive one in the band. A site that has no such form, as one that traps nothing, has no value. Two sites of a cell that give the same values, as where they lead to one form, count once. The methods share their sites, so they can agree on a difference that is only the sites' scatter, and the margin is only about one standard error of a difference. From each method's conduction edge, 29 levels lay on average 0.57 eV higher in r²SCAN than in the RPA with G₀W₀'s edge, and 0.40 higher in HSE06 (19 and 14% of G₀W₀'s gap). DD-PBE0's and HISS's differed from the RPA's by 2 and 5% of it (root mean squares), though their gaps are 17% wider. In a larger sample r²SCAN's offset from the RPA was about 60% greater in Ga₂O₃ than in In-rich films, and HSE06's 35% (from seven and eight levels), so both probably understate a fall in levels with Ga. Shallow forms may ionise in a larger cell, and are commonest in films with little Ga. We found no measured thermodynamic level or formation energy of this defect in an amorphous film, so those and their trends with composition are unchecked. In crystalline ZnO, r²SCAN makes H on an O site a shallow donor, as is observed. Five of hydrogen's harmonic wavenumbers in crystalline ZnO and In₂O₃ were 5.3% from measured ones in r²SCAN (root mean square, with the stretches' anharmonicity taken out), which just misses our bar of 5%. This defect's two were 8% low and 5% high. HSE06's gap of amorphous InGaZnO₄ is 21% under measured ones, and DD-PBE0's and HISS's are 8 to 9% over."], "members": [{"member": "In:Ga:Zn = 5:0:1, cooled at 30 K/ps", "note": "Over 19 of 21 sites, with a standard error of about 0.12. At 1 of the film's sites the form at charge −1 lies over 1 eV above another trap that its search found, and such sites raise the mean. At 17 of those 19 sites it rests on a form that is shallow in r²SCAN, with a filled level over the conduction edge or within 0.3 eV of it, and half or more of such forms ionised in a larger cell.", "r²SCAN": 4.93, "HSE06": 4.55, "DD-PBE0": 4.28, "HISS": 4.55, "HSE06, relaxed": 4.49}, {"member": "In:Ga:Zn = 4:1:1, cooled at 10 K/ps", "note": "Over 18 of 21 sites, with a standard error of about 0.12. At 2 of the film's sites the form at charge −1 lies over 1 eV above another trap that its search found, and such sites raise the mean. At 13 of those 18 sites it rests on a form that is shallow in r²SCAN, with a filled level over the conduction edge or within 0.3 eV of it, and half or more of such forms ionised in a larger cell.", "r²SCAN": 5.06, "HSE06": 4.71, "DD-PBE0": 4.4, "HISS": 4.76, "HSE06, relaxed": 4.65}, {"member": "In:Ga:Zn = 3:2:1, cooled at 10 K/ps", "note": "Over 24 of 24 sites, with a standard error of about 0.09. At 2 of the film's sites the form at charge −1 lies over 1 eV above another trap that its search found, and such sites raise the mean. At 12 of those 24 sites it rests on a form that is shallow in r²SCAN, with a filled level over the conduction edge or within 0.3 eV of it, and half or more of such forms ionised in a larger cell.", "r²SCAN": 4.8, "HSE06": 4.44, "DD-PBE0": 4.11, "HISS": 4.47, "HSE06, relaxed": 4.39}, {"member": "In:Ga:Zn = 2:3:1, cooled at 10 K/ps", "note": "Over 23 of 24 sites, with a standard error of about 0.11. At 1 of the film's sites the form at charge −1 lies over 1 eV above another trap that its search found, and such sites raise the mean. At 7 of those 23 sites it rests on a form that is shallow in r²SCAN, with a filled level over the conduction edge or within 0.3 eV of it, and half or more of such forms ionised in a larger cell.", "r²SCAN": 4.68, "HSE06": 4.34, "DD-PBE0": 3.98, "HISS": 4.38, "HSE06, relaxed": 4.3}, {"member": "In:Ga:Zn = 1:4:1, cooled at 10 K/ps", "note": "Over 24 of 24 sites, with a standard error of about 0.08. At 5 of those 24 sites it rests on a form that is shallow in r²SCAN, with a filled level over the conduction edge or within 0.3 eV of it, and half or more of such forms ionised in a larger cell.", "r²SCAN": 4.79, "HSE06": 4.44, "DD-PBE0": 4.04, "HISS": 4.45, "HSE06, relaxed": 4.4}, {"member": "In:Ga:Zn = 0:5:1, cooled at 10 K/ps", "note": "Over 24 of 24 sites, with a standard error of about 0.09. At 1 of the film's sites the form at charge −1 lies over 1 eV above another trap that its search found, and such sites raise the mean.", "r²SCAN": 4.57, "HSE06": 4.21, "DD-PBE0": 3.77, "HISS": 4.19, "HSE06, relaxed": 4.18}], "agreement": {"margin": 0.18, "all methods": {"on_each_member's_sign": {"agree": 6, "disagree": 0}, "on_each_pair's_order": {"agree": 7, "disagree": 0, "too_close_to_tell": 8}}, "HSE06 against r²SCAN": {"on_each_member's_sign": {"agree": 6, "disagree": 0}, "on_each_pair's_order": {"agree": 8, "disagree": 0, "too_close_to_tell": 7}, "mean_difference": -0.357, "mean_absolute_difference_as_percent_of_the_mean_size": 7.4, "mean_absolute_difference_in_changes_between_members_as_percent_of_their_mean_size": 7.5}, "DD-PBE0 against r²SCAN": {"on_each_member's_sign": {"agree": 6, "disagree": 0}, "on_each_pair's_order": {"agree": 8, "disagree": 0, "too_close_to_tell": 7}, "mean_difference": -0.708, "mean_absolute_difference_as_percent_of_the_mean_size": 14.7, "mean_absolute_difference_in_changes_between_members_as_percent_of_their_mean_size": 32.1}, "HISS against r²SCAN": {"on_each_member's_sign": {"agree": 6, "disagree": 0}, "on_each_pair's_order": {"agree": 7, "disagree": 0, "too_close_to_tell": 8}, "mean_difference": -0.338, "mean_absolute_difference_as_percent_of_the_mean_size": 7.0, "mean_absolute_difference_in_changes_between_members_as_percent_of_their_mean_size": 20.2}, "HSE06, relaxed against r²SCAN": {"on_each_member's_sign": {"agree": 6, "disagree": 0}, "on_each_pair's_order": {"agree": 8, "disagree": 0, "too_close_to_tell": 7}, "mean_difference": -0.403, "mean_absolute_difference_as_percent_of_the_mean_size": 8.4, "mean_absolute_difference_in_changes_between_members_as_percent_of_their_mean_size": 11.8}}}, {"quantity": "the mean over sites of the trapped electrons' Kohn–Sham level, where it's the highest filled one, at charge −1, from the conduction edge, in eV", "methods_and_checks": ["Plane-wave PAW DFT, in periodic amorphous cells of about 72 metal atoms that a learned potential quenched and r²SCAN relaxed. r²SCAN found the structures, and the hybrids are single points there. DD-PBE0 has 1/ε∞ of exact exchange, and HISS is a double range-separated hybrid. \"HSE06, relaxed\" is no single point, but has each structure converged again in HSE06. At each charge DFT relaxed starting structures about the site, and for a full shell that stayed there a learned potential proposed more. The lowest form at the site was taken, which needn't be the lowest in the cell. Where hops were searched, it then settled, step by step, into any lower minimum that it reaches with its electrons kept, either over less than 0.2 eV or, if that minimum is no hop away, by a way no higher than its lowest hop. Values are for the settled form unless they say otherwise. Only forms with the H on metal were searched, and a hydroxyl beside trapped electrons may lie lower. Further electrons count as the defect's if a metal within 4.2 Å of the H has a good share of them, so their trap may be a new bond beside it. Some starts at −1 moved metals or an O by 1 to 3 Å to make room for one, and how fast such a form arises is unknown. The learned potential followed up only the first round of those starts, and only where that gave a new or lower form. A formation energy has the Fermi level at the conduction edge, counts O from ½O₂ and H from ½H₂ at rest, and has Kumagai and Oba's correction for a charge's images. A level (q/q′) is the Fermi level at which those charges tie. Levels are counted from the same method's conduction edge in the perfect cell, with its atoms at rest, so a negative one is in the gap and a positive one in the band. A site that has no such form, as one that traps nothing, has no value. Two sites of a cell that give the same values, as where they lead to one form, count once. The methods share their sites, so they can agree on a difference that is only the sites' scatter, and the margin is only about one standard error of a difference. From each method's conduction edge, 29 levels lay on average 0.57 eV higher in r²SCAN than in the RPA with G₀W₀'s edge, and 0.40 higher in HSE06 (19 and 14% of G₀W₀'s gap). DD-PBE0's and HISS's differed from the RPA's by 2 and 5% of it (root mean squares), though their gaps are 17% wider. In a larger sample r²SCAN's offset from the RPA was about 60% greater in Ga₂O₃ than in In-rich films, and HSE06's 35% (from seven and eight levels), so both probably understate a fall in levels with Ga. Shallow forms may ionise in a larger cell, and are commonest in films with little Ga. We found no measured thermodynamic level or formation energy of this defect in an amorphous film, so those and their trends with composition are unchecked. In crystalline ZnO, r²SCAN makes H on an O site a shallow donor, as is observed. Five of hydrogen's harmonic wavenumbers in crystalline ZnO and In₂O₃ were 5.3% from measured ones in r²SCAN (root mean square, with the stretches' anharmonicity taken out), which just misses our bar of 5%. This defect's two were 8% low and 5% high. HSE06's gap of amorphous InGaZnO₄ is 21% under measured ones, and DD-PBE0's and HISS's are 8 to 9% over."], "members": [{"member": "In:Ga:Zn = 5:0:1, cooled at 30 K/ps", "note": "Over 19 of 21 sites, with a standard error of about 0.06. It leaves out any site whose level is buried in the valence band in one of these methods, and so may be too shallow. At 17 of those 19 sites it rests on a form that is shallow in r²SCAN, with a filled level over the conduction edge or within 0.3 eV of it, and half or more of such forms ionised in a larger cell.", "r²SCAN": 0.01, "HSE06": -0.48, "DD-PBE0": -1.08, "HISS": -0.96, "HSE06, relaxed": -0.63}, {"member": "In:Ga:Zn = 4:1:1, cooled at 10 K/ps", "note": "Over 18 of 21 sites, with a standard error of about 0.08. It leaves out any site whose level is buried in the valence band in one of these methods, and so may be too shallow. At 13 of those 18 sites it rests on a form that is shallow in r²SCAN, with a filled level over the conduction edge or within 0.3 eV of it, and half or more of such forms ionised in a larger cell.", "r²SCAN": -0.11, "HSE06": -0.64, "DD-PBE0": -1.33, "HISS": -1.14, "HSE06, relaxed": -0.76}, {"member": "In:Ga:Zn = 3:2:1, cooled at 10 K/ps", "note": "Over 24 of 24 sites, with a standard error of about 0.07. It leaves out any site whose level is buried in the valence band in one of these methods, and so may be too shallow. At 12 of those 24 sites it rests on a form that is shallow in r²SCAN, with a filled level over the conduction edge or within 0.3 eV of it, and half or more of such forms ionised in a larger cell.", "r²SCAN": -0.31, "HSE06": -0.89, "DD-PBE0": -1.67, "HISS": -1.43, "HSE06, relaxed": -1.01}, {"member": "In:Ga:Zn = 2:3:1, cooled at 10 K/ps", "note": "Over 22 of 24 sites, with a standard error of about 0.09. It leaves out any site whose level is buried in the valence band in one of these methods, and so may be too shallow. At 7 of those 22 sites it rests on a form that is shallow in r²SCAN, with a filled level over the conduction edge or within 0.3 eV of it, and half or more of such forms ionised in a larger cell.", "r²SCAN": -0.56, "HSE06": -1.2, "DD-PBE0": -2.1, "HISS": -1.77, "HSE06, relaxed": -1.26}, {"member": "In:Ga:Zn = 1:4:1, cooled at 10 K/ps", "note": "Over 23 of 24 sites, with a standard error of about 0.10. It leaves out any site whose level is buried in the valence band in one of these methods, and so may be too shallow. At 5 of those 23 sites it rests on a form that is shallow in r²SCAN, with a filled level over the conduction edge or within 0.3 eV of it, and half or more of such forms ionised in a larger cell.", "r²SCAN": -0.68, "HSE06": -1.35, "DD-PBE0": -2.36, "HISS": -1.94, "HSE06, relaxed": -1.41}, {"member": "In:Ga:Zn = 0:5:1, cooled at 10 K/ps", "note": "Over 23 of 24 sites, with a standard error of about 0.06. It leaves out any site whose level is buried in the valence band in one of these methods, and so may be too shallow.", "r²SCAN": -1.17, "HSE06": -1.94, "DD-PBE0": -3.11, "HISS": -2.63, "HSE06, relaxed": -1.94}], "agreement": {"margin": 0.14, "all methods": {"on_each_member's_sign": {"agree": 4, "disagree": 0, "too_close_to_tell": 2}, "on_each_pair's_order": {"agree": 13, "disagree": 0, "too_close_to_tell": 2}}, "HSE06 against r²SCAN": {"on_each_member's_sign": {"agree": 4, "disagree": 0, "too_close_to_tell": 2}, "on_each_pair's_order": {"agree": 13, "disagree": 0, "too_close_to_tell": 2}, "mean_difference": -0.613, "mean_absolute_difference_as_percent_of_the_mean_size": 129.6, "mean_absolute_difference_in_changes_between_members_as_percent_of_their_mean_size": 23.9}, "DD-PBE0 against r²SCAN": {"on_each_member's_sign": {"agree": 4, "disagree": 0, "too_close_to_tell": 2}, "on_each_pair's_order": {"agree": 13, "disagree": 0, "too_close_to_tell": 2}, "mean_difference": -1.47, "mean_absolute_difference_as_percent_of_the_mean_size": 310.9, "mean_absolute_difference_in_changes_between_members_as_percent_of_their_mean_size": 73.9}, "HISS against r²SCAN": {"on_each_member's_sign": {"agree": 4, "disagree": 0, "too_close_to_tell": 2}, "on_each_pair's_order": {"agree": 13, "disagree": 0, "too_close_to_tell": 2}, "mean_difference": -1.17, "mean_absolute_difference_as_percent_of_the_mean_size": 248.2, "mean_absolute_difference_in_changes_between_members_as_percent_of_their_mean_size": 41.1}, "HSE06, relaxed against r²SCAN": {"on_each_member's_sign": {"agree": 4, "disagree": 0, "too_close_to_tell": 2}, "on_each_pair's_order": {"agree": 13, "disagree": 0, "too_close_to_tell": 2}, "mean_difference": -0.698, "mean_absolute_difference_as_percent_of_the_mean_size": 147.5, "mean_absolute_difference_in_changes_between_members_as_percent_of_their_mean_size": 11.3}}}, {"quantity": "the mean over sites of the energy of filling the same site's vacancy from H₂, from charge +2 to +1, for each H and with electrons at the conduction edge, in eV", "methods_and_checks": ["Plane-wave PAW DFT, in periodic amorphous cells of about 72 metal atoms that a learned potential quenched and r²SCAN relaxed. r²SCAN found the structures, and the hybrids are single points there. DD-PBE0 has 1/ε∞ of exact exchange, and HISS is a double range-separated hybrid. \"HSE06, relaxed\" is no single point, but has each structure converged again in HSE06. At each charge DFT relaxed starting structures about the site, and for a full shell that stayed there a learned potential proposed more. The lowest form at the site was taken, which needn't be the lowest in the cell. Where hops were searched, it then settled, step by step, into any lower minimum that it reaches with its electrons kept, either over less than 0.2 eV or, if that minimum is no hop away, by a way no higher than its lowest hop. Values are for the settled form unless they say otherwise. Only forms with the H on metal were searched, and a hydroxyl beside trapped electrons may lie lower. Further electrons count as the defect's if a metal within 4.2 Å of the H has a good share of them, so their trap may be a new bond beside it. Some starts at −1 moved metals or an O by 1 to 3 Å to make room for one, and how fast such a form arises is unknown. The learned potential followed up only the first round of those starts, and only where that gave a new or lower form. A formation energy has the Fermi level at the conduction edge, counts O from ½O₂ and H from ½H₂ at rest, and has Kumagai and Oba's correction for a charge's images. A level (q/q′) is the Fermi level at which those charges tie. Levels are counted from the same method's conduction edge in the perfect cell, with its atoms at rest, so a negative one is in the gap and a positive one in the band. A site that has no such form, as one that traps nothing, has no value. Two sites of a cell that give the same values, as where they lead to one form, count once. The methods share their sites, so they can agree on a difference that is only the sites' scatter, and the margin is only about one standard error of a difference. From each method's conduction edge, 29 levels lay on average 0.57 eV higher in r²SCAN than in the RPA with G₀W₀'s edge, and 0.40 higher in HSE06 (19 and 14% of G₀W₀'s gap). DD-PBE0's and HISS's differed from the RPA's by 2 and 5% of it (root mean squares), though their gaps are 17% wider. In a larger sample r²SCAN's offset from the RPA was about 60% greater in Ga₂O₃ than in In-rich films, and HSE06's 35% (from seven and eight levels), so both probably understate a fall in levels with Ga. Shallow forms may ionise in a larger cell, and are commonest in films with little Ga. We found no measured thermodynamic level or formation energy of this defect in an amorphous film, so those and their trends with composition are unchecked. In crystalline ZnO, r²SCAN makes H on an O site a shallow donor, as is observed. Five of hydrogen's harmonic wavenumbers in crystalline ZnO and In₂O₃ were 5.3% from measured ones in r²SCAN (root mean square, with the stretches' anharmonicity taken out), which just misses our bar of 5%. This defect's two were 8% low and 5% high. HSE06's gap of amorphous InGaZnO₄ is 21% under measured ones, and DD-PBE0's and HISS's are 8 to 9% over."], "members": [{"member": "In:Ga:Zn = 5:0:1, cooled at 30 K/ps", "note": "Over 15 of 21 sites, with a standard error of about 0.13.", "r²SCAN": 0.13, "HSE06": 0.01, "DD-PBE0": -0.28, "HISS": -0.45, "HSE06, relaxed": -0.02}, {"member": "In:Ga:Zn = 4:1:1, cooled at 10 K/ps", "note": "Over 17 of 21 sites, with a standard error of about 0.11.", "r²SCAN": 0.26, "HSE06": 0.12, "DD-PBE0": -0.22, "HISS": -0.31, "HSE06, relaxed": 0.08}, {"member": "In:Ga:Zn = 3:2:1, cooled at 10 K/ps", "note": "Over 22 of 24 sites, with a standard error of about 0.09.", "r²SCAN": -0.11, "HSE06": -0.27, "DD-PBE0": -0.66, "HISS": -0.74, "HSE06, relaxed": -0.31}, {"member": "In:Ga:Zn = 2:3:1, cooled at 10 K/ps", "note": "Over 19 of 24 sites, with a standard error of about 0.13.", "r²SCAN": -0.19, "HSE06": -0.36, "DD-PBE0": -0.82, "HISS": -0.84, "HSE06, relaxed": -0.41}, {"member": "In:Ga:Zn = 1:4:1, cooled at 10 K/ps", "note": "Over 22 of 24 sites, with a standard error of about 0.09.", "r²SCAN": -0.67, "HSE06": -0.84, "DD-PBE0": -1.34, "HISS": -1.31, "HSE06, relaxed": -0.87}, {"member": "In:Ga:Zn = 0:5:1, cooled at 10 K/ps", "note": "Over 19 of 24 sites, with a standard error of about 0.15.", "r²SCAN": -0.8, "HSE06": -1.04, "DD-PBE0": -1.63, "HISS": -1.55, "HSE06, relaxed": -1.06}], "agreement": {"margin": 0.21, "all methods": {"on_each_member's_sign": {"agree": 2, "disagree": 1, "too_close_to_tell": 3}, "on_each_pair's_order": {"agree": 12, "disagree": 0, "too_close_to_tell": 3}}, "HSE06 against r²SCAN": {"on_each_member's_sign": {"agree": 2, "disagree": 0, "too_close_to_tell": 4}, "on_each_pair's_order": {"agree": 12, "disagree": 0, "too_close_to_tell": 3}, "mean_difference": -0.167, "mean_absolute_difference_as_percent_of_the_mean_size": 46.3, "mean_absolute_difference_in_changes_between_members_as_percent_of_their_mean_size": 9.0}, "DD-PBE0 against r²SCAN": {"on_each_member's_sign": {"agree": 2, "disagree": 1, "too_close_to_tell": 3}, "on_each_pair's_order": {"agree": 12, "disagree": 0, "too_close_to_tell": 3}, "mean_difference": -0.595, "mean_absolute_difference_as_percent_of_the_mean_size": 165.3, "mean_absolute_difference_in_changes_between_members_as_percent_of_their_mean_size": 35.3}, "HISS against r²SCAN": {"on_each_member's_sign": {"agree": 2, "disagree": 1, "too_close_to_tell": 3}, "on_each_pair's_order": {"agree": 12, "disagree": 0, "too_close_to_tell": 3}, "mean_difference": -0.637, "mean_absolute_difference_as_percent_of_the_mean_size": 176.9, "mean_absolute_difference_in_changes_between_members_as_percent_of_their_mean_size": 14.4}, "HSE06, relaxed against r²SCAN": {"on_each_member's_sign": {"agree": 2, "disagree": 0, "too_close_to_tell": 4}, "on_each_pair's_order": {"agree": 12, "disagree": 0, "too_close_to_tell": 3}, "mean_difference": -0.202, "mean_absolute_difference_as_percent_of_the_mean_size": 56.0, "mean_absolute_difference_in_changes_between_members_as_percent_of_their_mean_size": 8.6}}}, {"quantity": "the mean over sites of the energy of filling the same site's vacancy from H₂, from charge 0 to +1, for each H and with electrons at the conduction edge, in eV", "methods_and_checks": ["Plane-wave PAW DFT, in periodic amorphous cells of about 72 metal atoms that a learned potential quenched and r²SCAN relaxed. r²SCAN found the structures, and the hybrids are single points there. DD-PBE0 has 1/ε∞ of exact exchange, and HISS is a double range-separated hybrid. \"HSE06, relaxed\" is no single point, but has each structure converged again in HSE06. At each charge DFT relaxed starting structures about the site, and for a full shell that stayed there a learned potential proposed more. The lowest form at the site was taken, which needn't be the lowest in the cell. Where hops were searched, it then settled, step by step, into any lower minimum that it reaches with its electrons kept, either over less than 0.2 eV or, if that minimum is no hop away, by a way no higher than its lowest hop. Values are for the settled form unless they say otherwise. Only forms with the H on metal were searched, and a hydroxyl beside trapped electrons may lie lower. Further electrons count as the defect's if a metal within 4.2 Å of the H has a good share of them, so their trap may be a new bond beside it. Some starts at −1 moved metals or an O by 1 to 3 Å to make room for one, and how fast such a form arises is unknown. The learned potential followed up only the first round of those starts, and only where that gave a new or lower form. A formation energy has the Fermi level at the conduction edge, counts O from ½O₂ and H from ½H₂ at rest, and has Kumagai and Oba's correction for a charge's images. A level (q/q′) is the Fermi level at which those charges tie. Levels are counted from the same method's conduction edge in the perfect cell, with its atoms at rest, so a negative one is in the gap and a positive one in the band. A site that has no such form, as one that traps nothing, has no value. Two sites of a cell that give the same values, as where they lead to one form, count once. The methods share their sites, so they can agree on a difference that is only the sites' scatter, and the margin is only about one standard error of a difference. From each method's conduction edge, 29 levels lay on average 0.57 eV higher in r²SCAN than in the RPA with G₀W₀'s edge, and 0.40 higher in HSE06 (19 and 14% of G₀W₀'s gap). DD-PBE0's and HISS's differed from the RPA's by 2 and 5% of it (root mean squares), though their gaps are 17% wider. In a larger sample r²SCAN's offset from the RPA was about 60% greater in Ga₂O₃ than in In-rich films, and HSE06's 35% (from seven and eight levels), so both probably understate a fall in levels with Ga. Shallow forms may ionise in a larger cell, and are commonest in films with little Ga. We found no measured thermodynamic level or formation energy of this defect in an amorphous film, so those and their trends with composition are unchecked. In crystalline ZnO, r²SCAN makes H on an O site a shallow donor, as is observed. Five of hydrogen's harmonic wavenumbers in crystalline ZnO and In₂O₃ were 5.3% from measured ones in r²SCAN (root mean square, with the stretches' anharmonicity taken out), which just misses our bar of 5%. This defect's two were 8% low and 5% high. HSE06's gap of amorphous InGaZnO₄ is 21% under measured ones, and DD-PBE0's and HISS's are 8 to 9% over."], "members": [{"member": "In:Ga:Zn = 5:0:1, cooled at 30 K/ps", "note": "Over 14 of 21 sites, with a standard error of about 0.16.", "r²SCAN": -1.01, "HSE06": -0.86, "DD-PBE0": -0.6, "HISS": -0.78, "HSE06, relaxed": -0.81}, {"member": "In:Ga:Zn = 4:1:1, cooled at 10 K/ps", "note": "Over 12 of 21 sites, with a standard error of about 0.05.", "r²SCAN": -0.82, "HSE06": -0.6, "DD-PBE0": -0.3, "HISS": -0.42, "HSE06, relaxed": -0.54}, {"member": "In:Ga:Zn = 3:2:1, cooled at 10 K/ps", "note": "Over 20 of 24 sites, with a standard error of about 0.08.", "r²SCAN": -0.72, "HSE06": -0.51, "DD-PBE0": -0.17, "HISS": -0.34, "HSE06, relaxed": -0.47}, {"member": "In:Ga:Zn = 2:3:1, cooled at 10 K/ps", "note": "Over 19 of 24 sites, with a standard error of about 0.09.", "r²SCAN": -0.46, "HSE06": -0.22, "DD-PBE0": 0.16, "HISS": -0.04, "HSE06, relaxed": -0.19}, {"member": "In:Ga:Zn = 1:4:1, cooled at 10 K/ps", "note": "Over 22 of 24 sites, with a standard error of about 0.08.", "r²SCAN": -0.4, "HSE06": -0.13, "DD-PBE0": 0.29, "HISS": 0.06, "HSE06, relaxed": -0.1}, {"member": "In:Ga:Zn = 0:5:1, cooled at 10 K/ps", "note": "Over 21 of 24 sites, with a standard error of about 0.10.", "r²SCAN": 0.16, "HSE06": 0.46, "DD-PBE0": 0.94, "HISS": 0.7, "HSE06, relaxed": 0.48}], "agreement": {"margin": 0.23, "all methods": {"on_each_member's_sign": {"agree": 2, "disagree": 1, "too_close_to_tell": 3}, "on_each_pair's_order": {"agree": 12, "disagree": 0, "too_close_to_tell": 3}}, "HSE06 against r²SCAN": {"on_each_member's_sign": {"agree": 3, "disagree": 0, "too_close_to_tell": 3}, "on_each_pair's_order": {"agree": 12, "disagree": 0, "too_close_to_tell": 3}, "mean_difference": 0.232, "mean_absolute_difference_as_percent_of_the_mean_size": 38.9, "mean_absolute_difference_in_changes_between_members_as_percent_of_their_mean_size": 12.9}, "DD-PBE0 against r²SCAN": {"on_each_member's_sign": {"agree": 2, "disagree": 1, "too_close_to_tell": 3}, "on_each_pair's_order": {"agree": 12, "disagree": 0, "too_close_to_tell": 3}, "mean_difference": 0.595, "mean_absolute_difference_as_percent_of_the_mean_size": 100.0, "mean_absolute_difference_in_changes_between_members_as_percent_of_their_mean_size": 33.0}, "HISS against r²SCAN": {"on_each_member's_sign": {"agree": 3, "disagree": 0, "too_close_to_tell": 3}, "on_each_pair's_order": {"agree": 12, "disagree": 0, "too_close_to_tell": 3}, "mean_difference": 0.405, "mean_absolute_difference_as_percent_of_the_mean_size": 68.1, "mean_absolute_difference_in_changes_between_members_as_percent_of_their_mean_size": 24.6}, "HSE06, relaxed against r²SCAN": {"on_each_member's_sign": {"agree": 3, "disagree": 0, "too_close_to_tell": 3}, "on_each_pair's_order": {"agree": 12, "disagree": 0, "too_close_to_tell": 3}, "mean_difference": 0.27, "mean_absolute_difference_as_percent_of_the_mean_size": 45.4, "mean_absolute_difference_in_changes_between_members_as_percent_of_their_mean_size": 10.3}}}, {"quantity": "the mean over sites of the barrier of the lowest hop found at charge +1 (from H on metal to a hydroxyl), in eV", "methods_and_checks": ["Plane-wave PAW DFT, in periodic amorphous cells of about 72 metal atoms that a learned potential quenched and r²SCAN relaxed. r²SCAN found the structures, and the hybrids are single points there. DD-PBE0 has 1/ε∞ of exact exchange, and HISS is a double range-separated hybrid. \"HSE06, relaxed\" is no single point, but has each structure converged again in HSE06. At each charge DFT relaxed starting structures about the site, and for a full shell that stayed there a learned potential proposed more. The lowest form at the site was taken, which needn't be the lowest in the cell. Where hops were searched, it then settled, step by step, into any lower minimum that it reaches with its electrons kept, either over less than 0.2 eV or, if that minimum is no hop away, by a way no higher than its lowest hop. Values are for the settled form unless they say otherwise. Only forms with the H on metal were searched, and a hydroxyl beside trapped electrons may lie lower. Further electrons count as the defect's if a metal within 4.2 Å of the H has a good share of them, so their trap may be a new bond beside it. Some starts at −1 moved metals or an O by 1 to 3 Å to make room for one, and how fast such a form arises is unknown. The learned potential followed up only the first round of those starts, and only where that gave a new or lower form. A hop moves an O or H by over 1.5 Å to another site, or changes what an H is bonded to. It keeps any trapped electrons at every minimum and saddle on its way, and in r²SCAN has a barrier back of at least 0.15 eV. Its barrier is r²SCAN's highest saddle over the start, with no zero-point energy or correction for images. Where it has several, those within 0.1 eV of that one were tested too, and some lower ones, as where its prefactor is large. Its rate adds the waiting time over any of them that lengthens the wait by a quarter or more in some method. An untested one may still be the slowest. A rate is along that one way, and counts no time in any minimum but the start. A hop's end may fall further. A single hop may be undone, so these aren't the activation energies of diffusion. A hop is a site's lowest of its sort in r²SCAN, even where the defect would sooner ionise. A site has no value where none of that sort was converged, and may have none where its search suggests a lower one, so those that have one needn't be typical. Nor has it one in a method in which the hop is shallow, with a filled level at its start or a counted saddle over the conduction edge or within 0.3 eV of it. Two sites of a cell that give the same values, as where they lead to one form, count once. The methods share their sites, so they can agree on a difference that is only the sites' scatter, and the margin is only about one standard error of a difference. Against the RPA at the same structures, 36 barriers of defects with H were on average 12% lower in r²SCAN, and 7 to 8% in HSE06 and DD-PBE0, while HISS's scattered by 12%. For 24 of bare vacancies, the root mean square difference was 5% in HSE06 and DD-PBE0, 10% in r²SCAN and 14% in HISS. Converged again in cells eight times as large, in r²SCAN at the lower cutoff, 61 barriers moved by 0.10 eV (root mean square; 12% of their mean), and most where the defect rearranges the film widely. Nine more had saddles whose filled level lay over r²SCAN's conduction edge or within 0.3 eV of it, and at least four of those ionised. Even with their electrons kept at the defect, the nine fell by 25% on average (17% in HSE06 at those structures), and two by over 75%. We found no measured barrier or rate that is known to be this defect's, so these values are unchecked. Models of films' anneals and transistors' drift that were built on like calculations have missed their tests against measurements."], "members": [{"member": "In:Ga:Zn = 5:0:1, cooled at 30 K/ps", "note": "Over 15 of 21 sites, with a standard error of about 0.10. In r²SCAN the defect would probably ionise first at 7 of them.", "r²SCAN": 1.08, "HSE06": 1.14, "DD-PBE0": 1.15, "HISS": 1.38, "HSE06, relaxed": 1.14}, {"member": "In:Ga:Zn = 4:1:1, cooled at 10 K/ps", "note": "Over 17 of 21 sites, with a standard error of about 0.06. In r²SCAN the defect would probably ionise first at 3 of them.", "r²SCAN": 1.14, "HSE06": 1.2, "DD-PBE0": 1.22, "HISS": 1.43, "HSE06, relaxed": 1.2}, {"member": "In:Ga:Zn = 3:2:1, cooled at 10 K/ps", "note": "Over 20 of 24 sites, with a standard error of about 0.07. In r²SCAN the defect would probably ionise first at 4 of them.", "r²SCAN": 1.16, "HSE06": 1.2, "DD-PBE0": 1.22, "HISS": 1.4, "HSE06, relaxed": 1.2}, {"member": "In:Ga:Zn = 2:3:1, cooled at 10 K/ps", "note": "Over 23 of 24 sites, with a standard error of about 0.07. In r²SCAN the defect would probably ionise first at 1 of them.", "r²SCAN": 1.25, "HSE06": 1.3, "DD-PBE0": 1.35, "HISS": 1.52, "HSE06, relaxed": 1.31}, {"member": "In:Ga:Zn = 1:4:1, cooled at 10 K/ps", "note": "Over 22 of 24 sites, with a standard error of about 0.03.", "r²SCAN": 1.29, "HSE06": 1.33, "DD-PBE0": 1.38, "HISS": 1.53, "HSE06, relaxed": 1.33}, {"member": "In:Ga:Zn = 0:5:1, cooled at 10 K/ps", "note": "Over 24 of 24 sites, with a standard error of about 0.05.", "r²SCAN": 1.22, "HSE06": 1.25, "DD-PBE0": 1.32, "HISS": 1.46, "HSE06, relaxed": 1.25}], "agreement": {"margin": 0.14, "all methods": {"on_each_member's_sign": {"agree": 6, "disagree": 0}, "on_each_pair's_order": {"agree": 1, "disagree": 0, "too_close_to_tell": 14}}, "HSE06 against r²SCAN": {"on_each_member's_sign": {"agree": 6, "disagree": 0}, "on_each_pair's_order": {"agree": 2, "disagree": 0, "too_close_to_tell": 13}, "mean_difference": 0.0467, "mean_absolute_difference_as_percent_of_the_mean_size": 3.9, "mean_absolute_difference_in_changes_between_members_as_percent_of_their_mean_size": null}, "DD-PBE0 against r²SCAN": {"on_each_member's_sign": {"agree": 6, "disagree": 0}, "on_each_pair's_order": {"agree": 3, "disagree": 0, "too_close_to_tell": 12}, "mean_difference": 0.0833, "mean_absolute_difference_as_percent_of_the_mean_size": 7.0, "mean_absolute_difference_in_changes_between_members_as_percent_of_their_mean_size": null}, "HISS against r²SCAN": {"on_each_member's_sign": {"agree": 6, "disagree": 0}, "on_each_pair's_order": {"agree": 1, "disagree": 0, "too_close_to_tell": 14}, "mean_difference": 0.263, "mean_absolute_difference_as_percent_of_the_mean_size": 22.1, "mean_absolute_difference_in_changes_between_members_as_percent_of_their_mean_size": null}, "HSE06, relaxed against r²SCAN": {"on_each_member's_sign": {"agree": 6, "disagree": 0}, "on_each_pair's_order": {"agree": 2, "disagree": 0, "too_close_to_tell": 13}, "mean_difference": 0.0483, "mean_absolute_difference_as_percent_of_the_mean_size": 4.1, "mean_absolute_difference_in_changes_between_members_as_percent_of_their_mean_size": null}}}, {"quantity": "the mean over sites of log10 of the rate per second of the lowest hop found at charge +1 (from H on metal to a hydroxyl), at 400 °C", "methods_and_checks": ["Plane-wave PAW DFT, in periodic amorphous cells of about 72 metal atoms that a learned potential quenched and r²SCAN relaxed. r²SCAN found the structures, and the hybrids are single points there. DD-PBE0 has 1/ε∞ of exact exchange, and HISS is a double range-separated hybrid. \"HSE06, relaxed\" is no single point, but has each structure converged again in HSE06. At each charge DFT relaxed starting structures about the site, and for a full shell that stayed there a learned potential proposed more. The lowest form at the site was taken, which needn't be the lowest in the cell. Where hops were searched, it then settled, step by step, into any lower minimum that it reaches with its electrons kept, either over less than 0.2 eV or, if that minimum is no hop away, by a way no higher than its lowest hop. Values are for the settled form unless they say otherwise. Only forms with the H on metal were searched, and a hydroxyl beside trapped electrons may lie lower. Further electrons count as the defect's if a metal within 4.2 Å of the H has a good share of them, so their trap may be a new bond beside it. Some starts at −1 moved metals or an O by 1 to 3 Å to make room for one, and how fast such a form arises is unknown. The learned potential followed up only the first round of those starts, and only where that gave a new or lower form. A hop moves an O or H by over 1.5 Å to another site, or changes what an H is bonded to. It keeps any trapped electrons at every minimum and saddle on its way, and in r²SCAN has a barrier back of at least 0.15 eV. Its barrier is r²SCAN's highest saddle over the start, with no zero-point energy or correction for images. Where it has several, those within 0.1 eV of that one were tested too, and some lower ones, as where its prefactor is large. Its rate adds the waiting time over any of them that lengthens the wait by a quarter or more in some method. An untested one may still be the slowest. A rate is along that one way, and counts no time in any minimum but the start. A hop's end may fall further. A single hop may be undone, so these aren't the activation energies of diffusion. A hop is a site's lowest of its sort in r²SCAN, even where the defect would sooner ionise. A site has no value where none of that sort was converged, and may have none where its search suggests a lower one, so those that have one needn't be typical. Nor has it one in a method in which the hop is shallow, with a filled level at its start or a counted saddle over the conduction edge or within 0.3 eV of it. Rates are from harmonic transition-state theory with quantum modes and no thermal expansion, times Skodje and Truhlar's tunnelling factor for a parabolic barrier. A prefactor is one saddle's rate divided by exp(−barrier/kT), so it includes the zero-point energy, which the barrier leaves out. Every method's rate has r²SCAN's prefactor, in which any other mode within 15 cm⁻¹ of zero counts as 15. Two sites of a cell that give the same values, as where they lead to one form, count once. The methods share their sites, so they can agree on a difference that is only the sites' scatter, and the margin is only about one standard error of a difference. Against the RPA at the same structures, 36 barriers of defects with H were on average 12% lower in r²SCAN, and 7 to 8% in HSE06 and DD-PBE0, while HISS's scattered by 12%. For 24 of bare vacancies, the root mean square difference was 5% in HSE06 and DD-PBE0, 10% in r²SCAN and 14% in HISS. Converged again in cells eight times as large, in r²SCAN at the lower cutoff, 61 barriers moved by 0.10 eV (root mean square; 12% of their mean), and most where the defect rearranges the film widely. Nine more had saddles whose filled level lay over r²SCAN's conduction edge or within 0.3 eV of it, and at least four of those ionised. Even with their electrons kept at the defect, the nine fell by 25% on average (17% in HSE06 at those structures), and two by over 75%. We found no measured barrier or rate that is known to be this defect's, so these values are unchecked. Models of films' anneals and transistors' drift that were built on like calculations have missed their tests against measurements."], "members": [{"member": "In:Ga:Zn = 5:0:1, cooled at 30 K/ps", "note": "Over 15 of 21 sites, with a standard error of about 0.68. In r²SCAN the defect would probably ionise first at 7 of them.", "r²SCAN": 5.7, "HSE06": 5.3, "DD-PBE0": 5.2, "HISS": 3.5, "HSE06, relaxed": 5.3}, {"member": "In:Ga:Zn = 4:1:1, cooled at 10 K/ps", "note": "Over 17 of 21 sites, with a standard error of about 0.44. In r²SCAN the defect would probably ionise first at 3 of them.", "r²SCAN": 5.3, "HSE06": 4.8, "DD-PBE0": 4.7, "HISS": 3.1, "HSE06, relaxed": 4.9}, {"member": "In:Ga:Zn = 3:2:1, cooled at 10 K/ps", "note": "Over 20 of 24 sites, with a standard error of about 0.46. In r²SCAN the defect would probably ionise first at 4 of them.", "r²SCAN": 5.2, "HSE06": 4.9, "DD-PBE0": 4.7, "HISS": 3.4, "HSE06, relaxed": 4.9}, {"member": "In:Ga:Zn = 2:3:1, cooled at 10 K/ps", "note": "Over 23 of 24 sites, with a standard error of about 0.48. In r²SCAN the defect would probably ionise first at 1 of them.", "r²SCAN": 4.5, "HSE06": 4.1, "DD-PBE0": 3.7, "HISS": 2.4, "HSE06, relaxed": 4.0}, {"member": "In:Ga:Zn = 1:4:1, cooled at 10 K/ps", "note": "Over 22 of 24 sites, with a standard error of about 0.27.", "r²SCAN": 4.1, "HSE06": 3.8, "DD-PBE0": 3.4, "HISS": 2.3, "HSE06, relaxed": 3.8}, {"member": "In:Ga:Zn = 0:5:1, cooled at 10 K/ps", "note": "Over 24 of 24 sites, with a standard error of about 0.39.", "r²SCAN": 4.6, "HSE06": 4.4, "DD-PBE0": 3.8, "HISS": 2.8, "HSE06, relaxed": 4.3}], "agreement": {"margin": 0.96, "all methods": {"on_each_member's_sign": {"agree": 6, "disagree": 0}, "on_each_pair's_order": {"agree": 3, "disagree": 0, "too_close_to_tell": 12}}, "HSE06 against r²SCAN": {"on_each_member's_sign": {"agree": 6, "disagree": 0}, "on_each_pair's_order": {"agree": 4, "disagree": 0, "too_close_to_tell": 11}, "mean_difference": -0.35, "mean_absolute_difference_as_percent_of_the_mean_size": 7.1, "mean_absolute_difference_in_changes_between_members_as_percent_of_their_mean_size": null}, "DD-PBE0 against r²SCAN": {"on_each_member's_sign": {"agree": 6, "disagree": 0}, "on_each_pair's_order": {"agree": 5, "disagree": 0, "too_close_to_tell": 10}, "mean_difference": -0.65, "mean_absolute_difference_as_percent_of_the_mean_size": 13.3, "mean_absolute_difference_in_changes_between_members_as_percent_of_their_mean_size": null}, "HISS against r²SCAN": {"on_each_member's_sign": {"agree": 6, "disagree": 0}, "on_each_pair's_order": {"agree": 3, "disagree": 0, "too_close_to_tell": 12}, "mean_difference": -1.98, "mean_absolute_difference_as_percent_of_the_mean_size": 40.5, "mean_absolute_difference_in_changes_between_members_as_percent_of_their_mean_size": null}, "HSE06, relaxed against r²SCAN": {"on_each_member's_sign": {"agree": 6, "disagree": 0}, "on_each_pair's_order": {"agree": 5, "disagree": 0, "too_close_to_tell": 10}, "mean_difference": -0.367, "mean_absolute_difference_as_percent_of_the_mean_size": 7.5, "mean_absolute_difference_in_changes_between_members_as_percent_of_their_mean_size": null}}}, {"quantity": "the mean over sites of the barrier of the lowest hop found at charge +1 (H moves among the metals), in eV", "methods_and_checks": ["Plane-wave PAW DFT, in periodic amorphous cells of about 72 metal atoms that a learned potential quenched and r²SCAN relaxed. r²SCAN found the structures, and the hybrids are single points there. DD-PBE0 has 1/ε∞ of exact exchange, and HISS is a double range-separated hybrid. \"HSE06, relaxed\" is no single point, but has each structure converged again in HSE06. At each charge DFT relaxed starting structures about the site, and for a full shell that stayed there a learned potential proposed more. The lowest form at the site was taken, which needn't be the lowest in the cell. Where hops were searched, it then settled, step by step, into any lower minimum that it reaches with its electrons kept, either over less than 0.2 eV or, if that minimum is no hop away, by a way no higher than its lowest hop. Values are for the settled form unless they say otherwise. Only forms with the H on metal were searched, and a hydroxyl beside trapped electrons may lie lower. Further electrons count as the defect's if a metal within 4.2 Å of the H has a good share of them, so their trap may be a new bond beside it. Some starts at −1 moved metals or an O by 1 to 3 Å to make room for one, and how fast such a form arises is unknown. The learned potential followed up only the first round of those starts, and only where that gave a new or lower form. A hop moves an O or H by over 1.5 Å to another site, or changes what an H is bonded to. It keeps any trapped electrons at every minimum and saddle on its way, and in r²SCAN has a barrier back of at least 0.15 eV. Its barrier is r²SCAN's highest saddle over the start, with no zero-point energy or correction for images. Where it has several, those within 0.1 eV of that one were tested too, and some lower ones, as where its prefactor is large. Its rate adds the waiting time over any of them that lengthens the wait by a quarter or more in some method. An untested one may still be the slowest. A rate is along that one way, and counts no time in any minimum but the start. A hop's end may fall further. A single hop may be undone, so these aren't the activation energies of diffusion. A hop is a site's lowest of its sort in r²SCAN, even where the defect would sooner ionise. A site has no value where none of that sort was converged, and may have none where its search suggests a lower one, so those that have one needn't be typical. Nor has it one in a method in which the hop is shallow, with a filled level at its start or a counted saddle over the conduction edge or within 0.3 eV of it. Two sites of a cell that give the same values, as where they lead to one form, count once. The methods share their sites, so they can agree on a difference that is only the sites' scatter, and the margin is only about one standard error of a difference. Against the RPA at the same structures, 36 barriers of defects with H were on average 12% lower in r²SCAN, and 7 to 8% in HSE06 and DD-PBE0, while HISS's scattered by 12%. For 24 of bare vacancies, the root mean square difference was 5% in HSE06 and DD-PBE0, 10% in r²SCAN and 14% in HISS. Converged again in cells eight times as large, in r²SCAN at the lower cutoff, 61 barriers moved by 0.10 eV (root mean square; 12% of their mean), and most where the defect rearranges the film widely. Nine more had saddles whose filled level lay over r²SCAN's conduction edge or within 0.3 eV of it, and at least four of those ionised. Even with their electrons kept at the defect, the nine fell by 25% on average (17% in HSE06 at those structures), and two by over 75%. We found no measured barrier or rate that is known to be this defect's, so these values are unchecked. Models of films' anneals and transistors' drift that were built on like calculations have missed their tests against measurements."], "members": [{"member": "In:Ga:Zn = 5:0:1, cooled at 30 K/ps", "note": "Over 10 of 21 sites, with a standard error of about 0.19. In r²SCAN the defect would probably ionise first at 6 of them.", "r²SCAN": 1.53, "HSE06": 1.53, "DD-PBE0": 1.53, "HISS": 1.58, "HSE06, relaxed": 1.52}, {"member": "In:Ga:Zn = 4:1:1, cooled at 10 K/ps", "note": "Over 19 of 21 sites, with a standard error of about 0.18. In r²SCAN the defect would probably ionise first at 3 of them.", "r²SCAN": 1.5, "HSE06": 1.54, "DD-PBE0": 1.55, "HISS": 1.65, "HSE06, relaxed": 1.54}, {"member": "In:Ga:Zn = 3:2:1, cooled at 10 K/ps", "note": "Over 19 of 24 sites, with a standard error of about 0.16. In r²SCAN the defect would probably ionise first at 4 of them.", "r²SCAN": 1.56, "HSE06": 1.54, "DD-PBE0": 1.54, "HISS": 1.59, "HSE06, relaxed": 1.54}, {"member": "In:Ga:Zn = 2:3:1, cooled at 10 K/ps", "note": "Over 19 of 24 sites, with a standard error of about 0.14. In r²SCAN the defect would probably ionise first at 1 of them.", "r²SCAN": 1.25, "HSE06": 1.27, "DD-PBE0": 1.28, "HISS": 1.34, "HSE06, relaxed": 1.27}, {"member": "In:Ga:Zn = 1:4:1, cooled at 10 K/ps", "note": "Over 16 of 24 sites, with a standard error of about 0.19.", "r²SCAN": 1.99, "HSE06": 2.0, "DD-PBE0": 2.02, "HISS": 2.12, "HSE06, relaxed": 2.0}, {"member": "In:Ga:Zn = 0:5:1, cooled at 10 K/ps", "note": "Over 18 of 24 sites, with a standard error of about 0.13.", "r²SCAN": 1.52, "HSE06": 1.55, "DD-PBE0": 1.58, "HISS": 1.66, "HSE06, relaxed": 1.55}], "agreement": {"margin": 0.27, "all methods": {"on_each_member's_sign": {"agree": 6, "disagree": 0}, "on_each_pair's_order": {"agree": 5, "disagree": 0, "too_close_to_tell": 10}}, "HSE06 against r²SCAN": {"on_each_member's_sign": {"agree": 6, "disagree": 0}, "on_each_pair's_order": {"agree": 5, "disagree": 0, "too_close_to_tell": 10}, "mean_difference": 0.0133, "mean_absolute_difference_as_percent_of_the_mean_size": 1.3, "mean_absolute_difference_in_changes_between_members_as_percent_of_their_mean_size": null}, "DD-PBE0 against r²SCAN": {"on_each_member's_sign": {"agree": 6, "disagree": 0}, "on_each_pair's_order": {"agree": 5, "disagree": 0, "too_close_to_tell": 10}, "mean_difference": 0.025, "mean_absolute_difference_as_percent_of_the_mean_size": 2.0, "mean_absolute_difference_in_changes_between_members_as_percent_of_their_mean_size": null}, "HISS against r²SCAN": {"on_each_member's_sign": {"agree": 6, "disagree": 0}, "on_each_pair's_order": {"agree": 5, "disagree": 0, "too_close_to_tell": 10}, "mean_difference": 0.0983, "mean_absolute_difference_as_percent_of_the_mean_size": 6.3, "mean_absolute_difference_in_changes_between_members_as_percent_of_their_mean_size": null}, "HSE06, relaxed against r²SCAN": {"on_each_member's_sign": {"agree": 6, "disagree": 0}, "on_each_pair's_order": {"agree": 5, "disagree": 0, "too_close_to_tell": 10}, "mean_difference": 0.0117, "mean_absolute_difference_as_percent_of_the_mean_size": 1.4, "mean_absolute_difference_in_changes_between_members_as_percent_of_their_mean_size": null}}}, {"quantity": "the mean over sites of log10 of the rate per second of the lowest hop found at charge +1 (H moves among the metals), at 400 °C", "methods_and_checks": ["Plane-wave PAW DFT, in periodic amorphous cells of about 72 metal atoms that a learned potential quenched and r²SCAN relaxed. r²SCAN found the structures, and the hybrids are single points there. DD-PBE0 has 1/ε∞ of exact exchange, and HISS is a double range-separated hybrid. \"HSE06, relaxed\" is no single point, but has each structure converged again in HSE06. At each charge DFT relaxed starting structures about the site, and for a full shell that stayed there a learned potential proposed more. The lowest form at the site was taken, which needn't be the lowest in the cell. Where hops were searched, it then settled, step by step, into any lower minimum that it reaches with its electrons kept, either over less than 0.2 eV or, if that minimum is no hop away, by a way no higher than its lowest hop. Values are for the settled form unless they say otherwise. Only forms with the H on metal were searched, and a hydroxyl beside trapped electrons may lie lower. Further electrons count as the defect's if a metal within 4.2 Å of the H has a good share of them, so their trap may be a new bond beside it. Some starts at −1 moved metals or an O by 1 to 3 Å to make room for one, and how fast such a form arises is unknown. The learned potential followed up only the first round of those starts, and only where that gave a new or lower form. A hop moves an O or H by over 1.5 Å to another site, or changes what an H is bonded to. It keeps any trapped electrons at every minimum and saddle on its way, and in r²SCAN has a barrier back of at least 0.15 eV. Its barrier is r²SCAN's highest saddle over the start, with no zero-point energy or correction for images. Where it has several, those within 0.1 eV of that one were tested too, and some lower ones, as where its prefactor is large. Its rate adds the waiting time over any of them that lengthens the wait by a quarter or more in some method. An untested one may still be the slowest. A rate is along that one way, and counts no time in any minimum but the start. A hop's end may fall further. A single hop may be undone, so these aren't the activation energies of diffusion. A hop is a site's lowest of its sort in r²SCAN, even where the defect would sooner ionise. A site has no value where none of that sort was converged, and may have none where its search suggests a lower one, so those that have one needn't be typical. Nor has it one in a method in which the hop is shallow, with a filled level at its start or a counted saddle over the conduction edge or within 0.3 eV of it. Rates are from harmonic transition-state theory with quantum modes and no thermal expansion, times Skodje and Truhlar's tunnelling factor for a parabolic barrier. A prefactor is one saddle's rate divided by exp(−barrier/kT), so it includes the zero-point energy, which the barrier leaves out. Every method's rate has r²SCAN's prefactor, in which any other mode within 15 cm⁻¹ of zero counts as 15. Two sites of a cell that give the same values, as where they lead to one form, count once. The methods share their sites, so they can agree on a difference that is only the sites' scatter, and the margin is only about one standard error of a difference. Against the RPA at the same structures, 36 barriers of defects with H were on average 12% lower in r²SCAN, and 7 to 8% in HSE06 and DD-PBE0, while HISS's scattered by 12%. For 24 of bare vacancies, the root mean square difference was 5% in HSE06 and DD-PBE0, 10% in r²SCAN and 14% in HISS. Converged again in cells eight times as large, in r²SCAN at the lower cutoff, 61 barriers moved by 0.10 eV (root mean square; 12% of their mean), and most where the defect rearranges the film widely. Nine more had saddles whose filled level lay over r²SCAN's conduction edge or within 0.3 eV of it, and at least four of those ionised. Even with their electrons kept at the defect, the nine fell by 25% on average (17% in HSE06 at those structures), and two by over 75%. We found no measured barrier or rate that is known to be this defect's, so these values are unchecked. Models of films' anneals and transistors' drift that were built on like calculations have missed their tests against measurements."], "members": [{"member": "In:Ga:Zn = 5:0:1, cooled at 30 K/ps", "note": "Over 10 of 21 sites, with a standard error of about 1.45. In r²SCAN the defect would probably ionise first at 6 of them.", "r²SCAN": 1.4, "HSE06": 1.4, "DD-PBE0": 1.4, "HISS": 1.0, "HSE06, relaxed": 1.5}, {"member": "In:Ga:Zn = 4:1:1, cooled at 10 K/ps", "note": "Over 19 of 21 sites, with a standard error of about 1.25. In r²SCAN the defect would probably ionise first at 3 of them.", "r²SCAN": 2.3, "HSE06": 1.9, "DD-PBE0": 1.9, "HISS": 1.1, "HSE06, relaxed": 2.0}, {"member": "In:Ga:Zn = 3:2:1, cooled at 10 K/ps", "note": "Over 19 of 24 sites, with a standard error of about 1.04. In r²SCAN the defect would probably ionise first at 4 of them. At 1 of the 24 sites the hop is too fast for the theory in some method, and the mean takes its formula's rate all the same, up to kT/h.", "r²SCAN": 1.6, "HSE06": 1.7, "DD-PBE0": 1.7, "HISS": 1.4, "HSE06, relaxed": 1.7}, {"member": "In:Ga:Zn = 2:3:1, cooled at 10 K/ps", "note": "Over 19 of 24 sites, with a standard error of about 1.05. In r²SCAN the defect would probably ionise first at 1 of them.", "r²SCAN": 3.5, "HSE06": 3.4, "DD-PBE0": 3.3, "HISS": 2.9, "HSE06, relaxed": 3.4}, {"member": "In:Ga:Zn = 1:4:1, cooled at 10 K/ps", "note": "Over 16 of 24 sites, with a standard error of about 1.32.", "r²SCAN": -1.5, "HSE06": -1.6, "DD-PBE0": -1.7, "HISS": -2.5, "HSE06, relaxed": -1.6}, {"member": "In:Ga:Zn = 0:5:1, cooled at 10 K/ps", "note": "Over 16 of 24 sites, with a standard error of about 1.08.", "r²SCAN": 2.1, "HSE06": 1.8, "DD-PBE0": 1.7, "HISS": 1.1, "HSE06, relaxed": 1.8}], "agreement": {"margin": 2.06, "all methods": {"on_each_member's_sign": {"agree": 1, "disagree": 0, "too_close_to_tell": 5}, "on_each_pair's_order": {"agree": 5, "disagree": 0, "too_close_to_tell": 10}}, "HSE06 against r²SCAN": {"on_each_member's_sign": {"agree": 1, "disagree": 0, "too_close_to_tell": 5}, "on_each_pair's_order": {"agree": 5, "disagree": 0, "too_close_to_tell": 10}, "mean_difference": -0.133, "mean_absolute_difference_as_percent_of_the_mean_size": 8.1, "mean_absolute_difference_in_changes_between_members_as_percent_of_their_mean_size": null}, "DD-PBE0 against r²SCAN": {"on_each_member's_sign": {"agree": 1, "disagree": 0, "too_close_to_tell": 5}, "on_each_pair's_order": {"agree": 5, "disagree": 0, "too_close_to_tell": 10}, "mean_difference": -0.183, "mean_absolute_difference_as_percent_of_the_mean_size": 10.5, "mean_absolute_difference_in_changes_between_members_as_percent_of_their_mean_size": null}, "HISS against r²SCAN": {"on_each_member's_sign": {"agree": 1, "disagree": 0, "too_close_to_tell": 5}, "on_each_pair's_order": {"agree": 5, "disagree": 0, "too_close_to_tell": 10}, "mean_difference": -0.733, "mean_absolute_difference_as_percent_of_the_mean_size": 35.5, "mean_absolute_difference_in_changes_between_members_as_percent_of_their_mean_size": null}, "HSE06, relaxed against r²SCAN": {"on_each_member's_sign": {"agree": 1, "disagree": 0, "too_close_to_tell": 5}, "on_each_pair's_order": {"agree": 5, "disagree": 0, "too_close_to_tell": 10}, "mean_difference": -0.1, "mean_absolute_difference_as_percent_of_the_mean_size": 8.1, "mean_absolute_difference_in_changes_between_members_as_percent_of_their_mean_size": null}}}]}